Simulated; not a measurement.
{"formula": "ZrGa2", "space_group": "Imma", "property": "Bader charges", "method": {"name": "r²SCAN, with Bader's analysis of the density", "program": "our DFT code", "known_error": "In our tests on over 100 crystals, our DFT code's and VASP's mean charges of an element differed by 0.01 e in the median, and by about 0.3 e at most, in perchlorates, where our DFT code's match a calculation with all the electrons."}, "notes": ["A Bader charge is not an oxidation state: in a salt it's usually smaller, and in an alloy it also counts how the atoms share the space.", "Our own script averages the atoms' charges, and gives any maximum of the density on a bond between two like atoms of a non-metal or metalloid to those atoms.", "Electrons between the atoms, as in an electride, count as an atom's unless the density has a maximum there."], "values": {"mean_charges_e": {"Zr": 1.3, "Ga": -0.65}, "mean_basin_volumes_Å3": {"Zr": 15.9, "Ga": 18.2}}, "structure": {"cell": {"a": 4, "b": 6.605, "c": 7.911}, "sites": [["Zr", "4e", 0, 0.25, 0.0723], ["Ga", "8h", 0, 0.0506, 0.6544]], "relaxed_in": "r²SCAN", "starting_structure": "a calculated one from the Alexandria database"}, "ground_state": {"method": "r²SCAN", "program": "our DFT code", "energy_above_hull_meV_per_atom": 0, "magnetic_order": "none"}, "run_times": {"this_property": ["Our DFT code, r²SCAN single point with Bader charges (6 atoms, 1,008 k-points): 21 s on 4 vCPUs (AMD EPYC)."]}}